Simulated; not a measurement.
{"formula": "NaCaAlF6", "space_group": "P2_1/c", "property": "relaxed structure and formation energy", "method": {"name": "r²SCAN", "program": "dft", "known_error": "On oxides and halides in our tests, it missed measured formation enthalpies by 0.07 eV per atom and volumes by 1% on average. Its competing phases and elements may have used any of our builds. Put on one zero, their energies agreed within 0.13 meV per atom in nine of ten, but about one magnetic run in fifty ended in another state."}, "notes": ["A learned potential took the relaxation's first steps, and DFT finished it. No distortion of lower symmetry was looked for, except any that an order of spins or orbitals brings, so the crystal may be unstable against one.", "The hull is built from a list of measured and predicted phases of these elements, in the same method. Most of those were relaxed by a learned potential and then loosely by DFT, which in a few left the potential's cell as it was.", "A label such as Na1 counts that element's sites, in the structure's order.", "The formation energy is relative to bcc Na, fcc Ca, fcc Al and F₂ molecules.", "A real form can lie above another if it is made at high pressure or temperature. DFT can also misrank two forms, as r²SCAN puts rutile above anatase, and hcp Co above bcc.", "The gap of a halide in r²SCAN is typically 25 to 35% too narrow, by our tests."], "values": {"formation_energy_eV_per_atom": -3.821, "energy_above_hull_meV_per_atom": 6, "cohesive_energy_eV_per_atom": 5.16, "band_gap_eV": 8.0, "gap_is_direct": true, "least_direct_gap_eV": 8.0, "density_g_per_cm3": 2.98, "volume_Å3_per_atom": 12.65, "magnetic_order": "none", "dimensions_of_bonding": 3, "is_polar": false, "nearest_neighbours_Å": {"Al–F": 1.76, "Na–F": 2.18, "Ca–F": 2.19}, "neighbours": {"Na1": "7 F (6 at 2.21 to 2.48 and 1 at 2.81 Å) [1 more F at 3.20 Å]", "Na2": "6 F at 2.18 to 2.38 Å [1 more F at 3.05 Å]", "Ca1 and Ca2": "7 F at 2.19 to 2.46 Å", "Al1 and Al2": "6 F at 1.76 to 1.84 Å [AlF₆ octahedron, angles 84 to 98°]", "F1 and F2": "1 Al at 1.76 to 1.77 Å and 2 Na at 2.18 to 2.33 Å", "F3 and F4": "1 Al at 1.82 to 1.84 Å, 2 Na at 2.22 to 2.32 Å and 1 Ca at 2.39 to 2.46 Å", "F5": "1 Al at 1.82 Å, 1 Ca at 2.26 Å and 2 Na at 2.38 and 2.81 Å", "F6, F7 and F8": "1 Al at 1.79 to 1.82 Å, 1 Ca at 2.19 to 2.25 Å and 1 Na at 2.36 to 2.48 Å", "F9, F10, F11 and F12": "1 Al at 1.81 to 1.84 Å and 2 Ca at 2.25 to 2.42 Å"}, "shortest_distances_of_other_pairs_Å": {"Na–Al": 3.1, "Ca–Al": 3.34, "Na–Na": 3.39, "Na–Ca": 3.7, "Ca–Ca": 3.93}, "lowest_mixture_of_other_formulas": [{"formula": "Na2Ca3Al2F14", "space_group": "I2_13", "share_of_atoms": 0.778, "formation_energy_eV_per_atom": -3.887, "structure_is_from": "the Materials Project"}, {"formula": "Na5Al3F14", "space_group": "P4/mnc", "share_of_atoms": 0.163, "formation_energy_eV_per_atom": -3.521, "structure_is_from": "the Materials Project"}, {"formula": "AlF3", "space_group": "R-3c", "share_of_atoms": 0.059, "formation_energy_eV_per_atom": -3.87, "structure_is_from": "the Materials Project"}], "energy_above_that_mixture_meV_per_atom": 5}, "measured": ["Measured on NaCaAlF6 (P321): volume 12.95 Å³/atom (diffraction)."], "structure": {"cell": {"a": 8.672, "b": 5.186, "c": 20.264, "beta": 91.94}, "sites": [["Na", "4e", 0.0273, 0.2388, 0.3183], ["Na", "4e", 0.0445, 0.2056, 0.0629], ["Ca", "4e", 0.3616, 0.2407, 0.6892], ["Ca", "4e", 0.3656, 0.1874, 0.9364], ["Al", "4e", 0.2551, 0.6888, 0.073], ["Al", "4e", 0.2554, 0.7449, 0.3205], ["F", "4e", 0.0793, 0.7224, 0.5325], ["F", "4e", 0.0924, 0.6436, 0.7747], ["F", "4e", 0.1527, 0.5533, 0.3818], ["F", "4e", 0.1581, 0.008, 0.6332], ["F", "4e", 0.2317, 0.5332, 0.6263], ["F", "4e", 0.2405, 0.02, 0.3734], ["F", "4e", 0.2553, 0.0467, 0.7722], ["F", "4e", 0.2678, 0.0979, 0.5218], ["F", "4e", 0.3754, 0.6341, 0.5171], ["F", "4e", 0.3916, 0.5949, 0.7658], ["F", "4e", 0.43, 0.6266, 0.365], ["F", "4e", 0.4338, 0.6028, 0.1167]], "relaxed_in": "r²SCAN", "before_relaxation": {"source": "a calculated one from the Materials Project", "space_group": "P2_1/c", "cell": {"a": 8.599, "b": 5.166, "c": 20.264, "beta": 91.92}, "sites": [["Na", "4e", 0.0259, 0.241, 0.3183], ["Na", "4e", 0.0442, 0.2051, 0.063], ["Ca", "4e", 0.3599, 0.2401, 0.6894], ["Ca", "4e", 0.3634, 0.1848, 0.9363], ["Al", "4e", 0.2538, 0.6883, 0.0728], ["Al", "4e", 0.2538, 0.7479, 0.3199], ["F", "4e", 0.0774, 0.7205, 0.5321], ["F", "4e", 0.0919, 0.6359, 0.7735], ["F", "4e", 0.1499, 0.5561, 0.381], ["F", "4e", 0.1555, 0.008, 0.6328], ["F", "4e", 0.2302, 0.5335, 0.6259], ["F", "4e", 0.2384, 0.0224, 0.3729], ["F", "4e", 0.2517, 0.0439, 0.7719], ["F", "4e", 0.2654, 0.0988, 0.5218], ["F", "4e", 0.3754, 0.6357, 0.5169], ["F", "4e", 0.3921, 0.5928, 0.7655], ["F", "4e", 0.4288, 0.6276, 0.3643], ["F", "4e", 0.4334, 0.6017, 0.1165]]}}, "notes_on_the_results": {"notes": ["Through its 7 F, Na1 shares edges with 1 Na, 1 Ca and 3 Al, and corners with 3 Na, 3 Ca and 1 Al. Through its 6 F, Na2 shares edges with 2 Na, 1 Ca and 2 Al, and corners with 1 Na (Na–F–Na 110°), 2 Ca and 2 Al. Through its 7 F, Ca1 shares edges with 1 Na and 2 Al, and corners with 3 Na, 4 Ca and 3 Al. Through its 7 F, Ca2 shares edges with 1 Na, 1 Ca and 2 Al, and corners with 2 Na, 2 Ca and 3 Al. Through its 6 F, Al1 shares edges with 3 Na and 2 Ca, and corners with 1 Na and 3 Ca. Through its 6 F, Al2 shares edges with 2 Na and 2 Ca, and corners with 2 Na and 3 Ca.", "The crystal lies 6 meV per atom above another structure of this formula, a measured one (COD 1000417) in space group P321. That structure has a formation energy of −3.828 eV per atom and 12.9 Å³ per atom, and is listed with 27 atoms in its primitive cell. On its own mesh of k-points, that structure's gap is 8.2 eV in r²SCAN.", "The relaxed crystal is itself among the listed phases, one from the Materials Project, and the Materials Project or the COD lists a sample in its space group.", "No moments survive from a start with parallel spins.", "The band gap is direct, at Γ. The valence bands are as high at a point near k = (0, 0.14, 0), to within 0.01 eV. Here k is in the reciprocal axes of the conventional cell."]}, "run_times": {"relaxation_and_ground_state": ["The learned potential PET-MAD, first guess at the structure, which DFT may not use (72 atoms): 14 s on 4 vCPUs (Intel Xeon).", "r²SCAN single point, 2 runs (72 atoms): 21 s (15 k-points, spin-polarised) and 57 s (48 k-points) on 16 vCPUs (Intel Xeon).", "r²SCAN relaxation (72 atoms, 15 k-points, 4 steps): 25 s on 16 vCPUs (Intel Xeon).", "r²SCAN single point with band energies, 2 runs (72 atoms, 15 k-points): 28 s (bands at 15 k-points) and 82 s (bands at 61 k-points) on 16 vCPUs (Intel Xeon).", "Together these used 58 vCPU-minutes."]}}